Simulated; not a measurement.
{"formula": "C20H34N6NiO4", "space_group": "P-1", "property": "orbital make-up of the electronic states", "method": {"name": "r²SCAN+rVV10, with Löwdin's projections of the states", "program": "our DFT code", "known_error": "In our tests on 61 crystals, our DFT code and VASP agreed within 0.05 eV on a centre and 1 point on a share nine times in ten, but another choice of orbitals often changes a share by 10 to 60% of itself, and typically moves a centre by 0.1 eV, or by 0.3 for an early metal's d and 0.7 for a metal's p."}, "notes": ["Our DFT code projects the states on free atoms' orbitals, made orthogonal by Löwdin's method, and our own script averages over energy, so counts and shares are approximate.", "A shell's centre is the mean energy of the middle 80% of its filled states, over all its element's atoms, and its marks are the means around their 10% and 90% points. Its count includes its share of the bonds, so a formally empty shell has one too.", "Energies are from the valence-band top, and states are counted down to −12 eV. A shell may have gaps between its marks, so its centre is a mean and needn't be a level. Weight in a distant band can pull a mark far out, and the centre too.", "The shares of the highest filled and the lowest empty state are means over any states that are degenerate with them. Those within 0.3 eV can differ, since a flatter band nearby can outweigh that state.", "The rest of the states lies in shells that aren't named, such as most elements' outer s, or in no orbital, as between the atoms. Most metals' empty p shells aren't projected on, so their neighbours' counts and shares take in part of that weight.", "The remaining notes are on the crystal's structure and ground state.", "Without a U, the gap in r²SCAN+rVV10 of a compound with moments on an open d shell can be several times too narrow.", "r²SCAN+rVV10 can choose the wrong magnetic order, or give one to a crystal that really has none."], "caution": "Some of these results are doubtful; see the notes after them.", "structure": {"cell": {"a": 7.185, "b": 8.227, "c": 9.701, "alpha": 104.33, "beta": 96.11, "gamma": 106.98}, "sites": [["N", "2i", 0.0878, 0.2729, 0.072], ["N", "2i", 0.0768, 0.726, 0.7201], ["N", "2i", 0.202, 0.0369, 0.865], ["H", "2i", -0.021, 0.3009, 0.0138], ["H", "2i", -0.0078, 0.9286, 0.6731], ["H", "2i", 0.128, 0.4932, 0.2534], ["H", "2i", 0.0964, 0.3919, 0.6149], ["H", "2i", 0.1362, 0.2382, 0.7967], ["H", "2i", 0.2245, 0.3267, 0.2856], ["H", "2i", 0.245, 0.6342, 0.8571], ["H", "2i", 0.2431, 0.534, 0.5302], ["H", "2i", 0.2345, 0.9309, 0.6482], ["H", "2i", 0.3128, 0.4788, 0.0288], ["H", "2i", 0.3235, 0.0164, 0.9122], ["H", "2i", 0.3581, 0.4542, 0.6584], ["H", "2i", 0.3813, 0.7706, 0.7645], ["H", "2i", 0.3927, 0.3224, 0.0944], ["H", "2i", 0.3937, 0.2697, 0.8291], ["H", "2i", 0.3881, 0.218, 0.4093], ["H", "2i", 0.4121, 0.6928, 0.3416], ["Ni", "1a", 0, 0, 0], ["C", "2i", 0.0991, 0.3497, 0.2291], ["C", "2i", 0.1254, 0.9063, 0.7178], ["C", "2i", 0.2351, 0.5012, 0.6322], ["C", "2i", 0.2424, 0.6632, 0.7523], ["C", "2i", 0.2558, 0.2252, 0.8684], ["C", "2i", 0.2728, 0.8937, 0.2064], ["C", "2i", 0.2746, 0.3379, 0.0228], ["C", "2i", 0.3874, 0.9491, 0.3596], ["C", "2i", 0.4368, 0.1227, 0.4496], ["C", "2i", 0.4512, 0.8272, 0.412], ["O", "2i", 0.2309, 0.0152, 0.1637], ["O", "2i", 0.229, 0.7344, 0.1336]], "relaxed_in": "r²SCAN+rVV10", "starting_structure": "a measured one from the Crystallography Open Database"}, "values": {"filled_shells": {"N 2p": {"electrons_per_atom": 3.5, "centre_eV": -5.72, "lower_mark_eV": -9.7, "upper_mark_eV": -1.4}, "H 1s": {"electrons_per_atom": 0.6, "centre_eV": -6.52, "lower_mark_eV": -10.4, "upper_mark_eV": -4.0}, "Ni 3d": {"electrons_per_atom": 8.3, "centre_eV": -2.01, "lower_mark_eV": -4.7, "upper_mark_eV": -0.9}, "C 2p": {"electrons_per_atom": 2.7, "centre_eV": -6.56, "lower_mark_eV": -9.7, "upper_mark_eV": -3.6}, "O 2p": {"electrons_per_atom": 4.7, "centre_eV": -4.48, "lower_mark_eV": -8.2, "upper_mark_eV": -2.1}}, "shares_within_0.3_eV_of_the_valence_band_top_percent": {"N 2p": 45, "Ni 3d": 38, "H 1s": 7, "C 2p": 3, "the rest": 7}, "shares_within_0.3_eV_of_the_conduction_band_bottom_percent": {"C 2p": 74, "O 2p": 20, "Ni 3d": 1, "H 1s": 1, "the rest": 4}, "shares_of_the_highest_filled_state_percent": {"N 2p": 45, "Ni 3d": 37, "H 1s": 7, "C 2p": 3, "the rest": 7}, "shares_of_the_lowest_empty_state_percent": {"C 2p": 74, "O 2p": 20, "H 1s": 1, "the rest": 5}, "other_spins_edge_below_the_valence_band_top_eV": 1.02, "other_spins_edge_above_the_conduction_band_bottom_eV": 0.01, "top_and_bottom_have_opposite_spins": false}, "ground_state": {"method": "r²SCAN+rVV10", "program": "our DFT code", "energy_above_hull_meV_per_atom": 131, "magnetic_order": "ferromagnetic", "kind_of_order_is_decided_in_this_method": false}, "notes_on_the_results": {"notes": ["What a shell has below the lowest energy that is counted, as in the 2s bands of N, O and F, is left out, so its count can be short. That limit may run through a band here, so the marks and centres of H 1s may depend on it.", "The remaining notes are on the crystal's structure and ground state.", "Its volume ends 7% smaller than in the measured structure from which it began. The calculation leaves out thermal and zero-point expansion.", "The magnetic order is undecided, since the lowest states are too close to rank with confidence. The spins lie 7.2 Å or more apart and hardly couple, so they would be paramagnetic at all but the lowest temperatures."]}, "run_times": {"this_property": ["Our DFT code, r²SCAN+rVV10 single point with density of states (65 atoms, 48 k-points, 432-point k-mesh for the density of states, spin-polarised): 22 min on 16 vCPUs (AMD EPYC)."]}}